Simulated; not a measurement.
{"formula": "ZnGeN2", "space_group": "I-42d", "property": "lattice thermal conductivity", "of": {"temperature_K": 600}, "method": {"name": "the phonons' Boltzmann equation with three-phonon, four-phonon and isotope scattering, and wave-like tunnelling between branches, on forces from r²SCAN", "program": "The DFT code, phono3py 4.13 and FourPhonon 1.3, with our own scripts for the force constants", "known_error": "In our test of r²SCAN near 300 K on 44 crystals that are bonded in three dimensions, it lay typically 13% above single crystals' measured values and 50% above polycrystals', and one in ten was off by a factor of 2."}, "notes": ["The crystal is taken as perfectly ordered, and any mixing of its elements on one kind of site, as in a solid solution, would usually lower the conductivity, and greatly if their masses differ widely.", "The conductivity is a mean over directions, for the perfect lattice as it is at 0 K, whether or not that survives to this temperature.", "The force constants were fitted to the forces in 140 randomly displaced supercells, with Born charges found by perturbation theory with r²SCAN.", "The strongest bonds set the cubic forces' share, which says little of a loosely held atom.", "The carriers' medians are weighted by the heat that each mode carries, and that of the free path needn't be the product of the other two. These medians follow whichever modes still carry the heat, so more scattering can raise them.", "Branches are counted from the lowest at each wavevector.", "The phonons' mesh has 1,210 wavevectors, and a listed mode's share of the heat is that of all its equivalent wavevectors together. The modes nearest Γ also stand for the longer waves that the mesh misses, so their shares, and those of the lowest frequencies, depend on the mesh.", "Tunnelling between branches is in the conductivity, and is left out of the shares of the heat and of the medians.", "The grains' walls are taken to scatter every phonon. The values by axis within one grain have the bulk crystal's tunnelling.", "Wavevectors q are in the reciprocal axes of the conventional cell.", "The remaining notes are on the crystal's structure and ground state.", "The gap in r²SCAN is typically 20 to 30% too narrow, by our tests."], "values": {"conductivity_W_per_m_K": 28, "conductivity_by_axis_W_per_m_K": {"a": 27, "b": 27, "c": 30}, "isotopically_pure_conductivity_W_per_m_K": 29, "conductivity_in_100_nm_grains_W_per_m_K": 13, "conductivity_by_axis_within_one_100_nm_grain_W_per_m_K": {"a": 12, "b": 12, "c": 13}, "frequency_below_which_heat_is_carried_in_100_nm_grains_cm-1": {"50%": 108, "90%": 229}, "percent_of_heat_by_the_lowest_three_branches_in_100_nm_grains": 74, "lattice_thermal_diffusivity_mm2_per_s": 8.4, "isochoric_heat_capacity_MJ_per_m3_K": 3.3, "heat_carriers": {"median_free_path_nm": 120, "median_speed_km_per_s": 4.1, "median_lifetime_ps": 29, "percent_of_heat_capacity_that_carries_half_the_heat": 0.84}, "frequency_below_which_heat_is_carried_cm-1": {"50%": 81, "90%": 185}, "percent_of_heat_by_frequency_cm-1": {"0 to 50": 23, "50 to 75": 19, "75 to 100": 24, "100 to 125": 15, "125 to 150": 6, "150 to 175": 2, "175 to 200": 2, "200 to 225": 3, "225 to 250": 3, "over 250": 2}, "percent_of_heat_by_branch": {"1": 37, "2": 27, "3": 24, "4": 1, "5": 1, "6": 1, "7 to 24": 10}, "modes_that_carry_the_most_heat": [{"branch": 3, "at": "q = (1/11, 0, 0)", "equivalent_wavevectors": 4, "frequency_cm-1": 45, "speed_km_per_s": 6.7, "lifetime_ps": 100, "percent_of_heat": 4.5}, {"branch": 3, "at": "q = (1/11, 0, 1/5)", "equivalent_wavevectors": 8, "frequency_cm-1": 76, "speed_km_per_s": 7.2, "lifetime_ps": 44, "percent_of_heat": 4.2}, {"branch": 2, "at": "q = (1/11, 0, 0)", "equivalent_wavevectors": 4, "frequency_cm-1": 33, "speed_km_per_s": 4.7, "lifetime_ps": 170, "percent_of_heat": 3.6}, {"branch": 1, "at": "q = (1/11, 0, 0)", "equivalent_wavevectors": 4, "frequency_cm-1": 29, "speed_km_per_s": 4.4, "lifetime_ps": 180, "percent_of_heat": 3.3}, {"branch": 1, "at": "q = (1/11, 0, 1/5)", "equivalent_wavevectors": 8, "frequency_cm-1": 31, "speed_km_per_s": 3.1, "lifetime_ps": 140, "percent_of_heat": 2.5}, {"branch": 3, "at": "q = (1/11, 1/11, 0)", "equivalent_wavevectors": 4, "frequency_cm-1": 68, "speed_km_per_s": 7.1, "lifetime_ps": 51, "percent_of_heat": 2.1}, {"branch": 3, "at": "q = (1/11, 1/11, 1/5)", "equivalent_wavevectors": 8, "frequency_cm-1": 96, "speed_km_per_s": 7.5, "lifetime_ps": 23, "percent_of_heat": 2.0}, {"branch": 3, "at": "q = (0, 0, 1/5)", "equivalent_wavevectors": 2, "frequency_cm-1": 50, "speed_km_per_s": 6.5, "lifetime_ps": 84, "percent_of_heat": 2.0}], "heat_capacity_weighted_anharmonic_linewidth_percent_of_frequency": 1.5, "cubic_forces_at_classical_thermal_displacements_percent_of_harmonic": 20, "four_phonon_percent_of_heat_carrying_phonons_scattering": 8, "tunnelling_percent_of_conductivity": 2}, "structure": {"cell": {"a": 4.552, "c": 8.742}, "sites": [["Zn", "4a", 0, 0, 0], ["Ge", "4b", 0, 0, 0.5], ["N", "8d", 0.2823, 0.25, 0.125]], "relaxed_in": "r²SCAN", "starting_structure": "a calculated one from the Alexandria database"}, "ground_state": {"method": "r²SCAN", "program": "dft", "energy_above_hull_meV_per_atom": 6, "magnetic_order": "none"}, "notes_on_the_results": {"notes": ["The conductivity would be 9% higher without four-phonon scattering, and 1% lower in the relaxation-time approximation.", "Our own correction for the longest sound waves, which phono3py's mesh samples poorly, gives 13% of the conductivity.", "Tunnelling isn't calculated again for the mean values without four-phonon scattering, with one isotope of each element and in grains, but is held at 0.42 W/(m K).", "By the fitted force constants, the lowest optical mode at Γ is 171 cm⁻¹, moving the atoms mostly perpendicular to c, with 86% of its kinetic energy on Zn; and the lowest mode of the waves that double the cell, at q = (1/2, 0, 1/2), is 122 cm⁻¹, with 53% of its kinetic energy on Ge, 35% on Zn and 12% on N.", "A separate calculation of its harmonic spectrum, by frozen waves, found no imaginary mode at its own wavevectors.", "The remaining notes are on the crystal's structure and ground state.", "The crystal lies 6 meV per atom above another structure of this formula, a measured one (COD 1528213) in space group Pna2_1."]}, "run_times": {"this_property": ["Drawing of randomly displaced supercells: 2 s on 4 vCPUs (AMD EPYC).", "r²SCAN single point, 142 runs: from 7 s (24 atoms, 12 k-points) to 24 s (40 atoms, 12 k-points) on 4 vCPUs (AMD EPYC), summing to 33 min.", "r²SCAN single point, 2 runs (40 atoms, 16 k-points): 9 to 11 s each on 16 vCPUs (AMD EPYC).", "r²SCAN DFPT permittivity and Born charges with their ground state (8 atoms, 147 k-points, further k-points of its own for the field's response): 24 s on 4 vCPUs (AMD EPYC).", "phono3py and FourPhonon, phonon Boltzmann transport with three-phonon scattering and randomly sampled four-phonon processes, after a fit of force constants to given forces (8 atoms, 1,210 three-phonon q-points): 3.5 min on 16 vCPUs (AMD EPYC).", "Together these used 3.3 vCPU-hours."]}}